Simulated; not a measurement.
{"formula": "C18H14N4OS", "space_group": "P2_1", "property": "relaxed structure and formation energy", "method": {"name": "r²SCAN+rVV10", "program": "dft", "known_error": "On molecular and organic crystals with hydrogen in our tests, none with a Hubbard U, it put 14 formation energies 0.1 eV per atom below their measured enthalpies, and made volumes 5% too small, on average. Its competing phases and elements may have used any of our builds. Put on one zero, their energies agreed within 0.13 meV per atom in nine of ten, but about one magnetic run in fifty ended in another state."}, "notes": ["The hull is built from a list of measured and predicted phases of these elements, in the same method. Most of those were relaxed by a learned potential and then loosely by DFT, which in a few left the potential's cell as it was.", "The formation energy leaves out zero-point energy, which matters with so much hydrogen, and in our tests those of compounds rich in N–H bonds lay 0.06 to 0.19 eV per atom below their measured enthalpies.", "The cohesive energy is relative to free atoms, and not to free molecules.", "An organic compound can lie far above the hull and still keep, since its bonds change only over high barriers.", "The groups are judged by their atoms' distances, and leave out bonds to metals.", "A label such as C1 counts that element's sites, in the structure's order.", "The formation energy is relative to graphite, H₂ molecules, O₂ molecules, N₂ molecules and orthorhombic S₈.", "Our list of phases has no other structure of this formula, so none was compared."], "caution": "Some of these results are doubtful; see the notes after them.", "structure": {"cell": {"a": 4.44, "b": 18.632, "c": 9.259, "beta": 102.88}, "sites": [["C", "2a", 0.0028, 0, 0.3237], ["C", "2a", 0.0087, 0.5694, 0.2783], ["C", "2a", 0.0327, 0.6673, 0.0539], ["C", "2a", 0.0451, 0.9487, 0.2191], ["C", "2a", 0.1507, 0.4471, 0.9189], ["C", "2a", 0.1756, 0.1095, 0.9738], ["C", "2a", 0.1891, 0.0592, 0.8615], ["C", "2a", 0.2114, 0.6265, 0.3058], ["C", "2a", 0.2238, 0.6755, 0.192], ["C", "2a", 0.2293, 0.5498, 0.7126], ["C", "2a", 0.2096, 0.2698, 0.5064], ["C", "2a", 0.2573, 0.3399, 0.5367], ["C", "2a", 0.2801, 0.2356, 0.3767], ["C", "2a", 0.3773, 0.8354, 0.9416], ["C", "2a", 0.3874, 0.9961, 0.8963], ["C", "2a", 0.3964, 0.4962, 0.96], ["C", "2a", 0.4255, 0.5496, 0.8547], ["C", "2a", 0.4361, 0.3439, 0.2833], ["H", "2a", 0.0021, 0.5303, 0.3637], ["H", "2a", 0.04, 0.7037, 0.9635], ["H", "2a", 0.1585, 0.0017, 0.4319], ["H", "2a", 0.1169, 0.2355, 0.5807], ["H", "2a", 0.113, 0.4082, 0.9993], ["H", "2a", 0.1508, 0.8116, 0.8965], ["H", "2a", 0.2348, 0.9108, 0.2467], ["H", "2a", 0.2056, 0.3643, 0.6349], ["H", "2a", 0.2578, 0.5916, 0.6357], ["H", "2a", 0.367, 0.6327, 0.4134], ["H", "2a", 0.3877, 0.7196, 0.2127], ["H", "2a", 0.3248, 0.1349, 0.1972], ["H", "2a", 0.3676, 0.8701, 0.0345], ["H", "2a", 0.4555, 0.2927, 0.0229], ["O", "2a", 0.2485, 0.1694, 0.3604], ["N", "2a", 0.3398, 0.946, 0.7929], ["N", "2a", 0.3591, 0.1021, 0.1117], ["N", "2a", 0.3814, 0.2749, 0.2728], ["N", "2a", 0.4721, 0.8784, 0.8272], ["S", "2a", 0.4008, 0.4014, 0.4297]], "relaxed_in": "r²SCAN+rVV10", "before_relaxation": {"source": "a measured one from the Crystallography Open Database", "space_group": "P2_1", "cell": {"a": 4.703, "b": 18.507, "c": 9.117, "beta": 102.69}, "sites": [["C", "2a", 0.001, 0, 0.3129], ["C", "2a", 0.0097, 0.5626, 0.2774], ["C", "2a", 0.0202, 0.6615, 0.0506], ["C", "2a", 0.0333, 0.9482, 0.2047], ["C", "2a", 0.1611, 0.4451, 0.9297], ["C", "2a", 0.1843, 0.1047, 0.9749], ["C", "2a", 0.1878, 0.0543, 0.861], ["C", "2a", 0.2088, 0.6189, 0.301], ["C", "2a", 0.211, 0.6685, 0.1858], ["C", "2a", 0.2209, 0.5485, 0.7179], ["C", "2a", 0.2217, 0.2682, 0.5167], ["C", "2a", 0.2752, 0.3382, 0.5469], ["C", "2a", 0.2906, 0.2321, 0.3878], ["C", "2a", 0.3755, 0.8283, 0.9385], ["C", "2a", 0.3805, 0.9912, 0.8923], ["C", "2a", 0.3992, 0.4927, 0.9659], ["C", "2a", 0.4197, 0.5468, 0.858], ["C", "2a", 0.4485, 0.3396, 0.2907], ["H", "2a", 0.0071, 0.5299, 0.3545], ["H", "2a", 0.0251, 0.6945, 0.9744], ["H", "2a", 0.1317, 0.001, 0.4056], ["H", "2a", 0.136, 0.2413, 0.5816], ["H", "2a", 0.1358, 0.4106, 0.9998], ["H", "2a", 0.1867, 0.808, 0.8983], ["H", "2a", 0.1884, 0.9159, 0.2252], ["H", "2a", 0.2299, 0.3563, 0.6342], ["H", "2a", 0.2414, 0.5829, 0.6465], ["H", "2a", 0.3401, 0.6237, 0.393], ["H", "2a", 0.3434, 0.7065, 0.2015], ["H", "2a", 0.3564, 0.1284, 0.1817], ["H", "2a", 0.3669, 0.8579, 0.0239], ["H", "2a", 0.4859, 0.2902, 0.0313], ["O", "2a", 0.2579, 0.1658, 0.3725], ["N", "2a", 0.3275, 0.9406, 0.7891], ["N", "2a", 0.3717, 0.0984, 0.1118], ["N", "2a", 0.3854, 0.2701, 0.2791], ["N", "2a", 0.4652, 0.8727, 0.823], ["S", "2a", 0.4212, 0.398, 0.4378]]}}, "values": {"formation_energy_eV_per_atom": -0.01, "energy_above_hull_meV_per_atom": 243, "cohesive_energy_eV_per_atom": 5.18, "band_gap_eV": 1.83, "gap_is_direct": false, "least_direct_gap_eV": 1.95, "density_g_per_cm3": 1.49, "volume_Å3_per_atom": 9.82, "magnetic_order": "none", "covalent_groups_of_non_metals_per_formula_unit": {"C18H14N4OS": 1}, "dimensions_of_bonding": 0, "is_polar": true, "nearest_neighbours_Å": {"H–N": 1.04, "C–H": 1.08, "C–O": 1.25, "C–N": 1.31, "C–C": 1.34, "C–S": 1.73}, "neighbours": {"C1, C2, C3, C4, C5, C8, C9, C10 and C11": "1 H at 1.08 to 1.09 Å and 2 C at 1.34 to 1.45 Å (C–C–C 120 to 123°)", "C6, C15 and C17": "1 N at 1.32 to 1.36 Å and 2 C at 1.41 to 1.46 Å", "C7 and C16": "3 C at 1.41 to 1.46 Å", "C12": "1 H at 1.09 Å, 1 C at 1.34 Å and 1 S at 1.73 Å (C–C–S 126°)", "C13": "1 O at 1.25 Å, 1 N at 1.36 Å and 1 C at 1.45 Å", "C14": "3 H (1 at 1.08 and 2 at 1.09 Å) and 1 N at 1.46 Å", "C18": "2 N at 1.31 and 1.35 Å (120° apart) and 1 S at 1.76 Å", "H1, H2, H3, H4, H5, H6, H7, H8, H9, H10, H11, H13 and H14": "1 C at 1.08 to 1.09 Å", "H12": "1 N at 1.04 Å, facing 1 O at 1.74 Å (N–H···O 166°)", "O": "1 C at 1.25 Å", "N1": "1 C at 1.32 Å and 1 N at 1.40 Å (C–N–N 119°)", "N2": "1 H at 1.04 Å and 2 C at 1.35 and 1.36 Å (C–N–C 122°)", "N3": "2 C at 1.31 and 1.36 Å (124° apart)", "N4": "2 C at 1.35 and 1.46 Å and 1 N at 1.40 Å", "S": "2 C at 1.73 and 1.76 Å (98° apart)"}, "lowest_mixture_of_other_formulas": [{"formula": "C", "share_of_atoms": 0.461}, {"formula": "(NH4)2S", "space_group": "Fm-3m", "share_of_atoms": 0.289, "formation_energy_eV_per_atom": -0.377, "structure_is_from": "OQMD"}, {"formula": "NH4CH2O2N", "space_group": "Ibam", "share_of_atoms": 0.145, "formation_energy_eV_per_atom": -0.731, "structure_is_from": "the Materials Project"}, {"formula": "NH3", "space_group": "P2_13", "share_of_atoms": 0.105, "formation_energy_eV_per_atom": -0.365, "structure_is_from": "the Materials Project"}], "energy_above_that_mixture_meV_per_atom": 243}, "measured": ["Measured at 100 K: a = 4.703 Å, b = 18.507 Å, c = 9.117 Å and β = 102.69° (Acta Crystallographica C, 2010; COD 2017500). The relaxed volume is 3.5% smaller. In the measured cell, the relaxed fractional coordinates put every atom but H within 0.15 Å of its measured place, and every H within 0.31 Å. A measured place of H is often rough, above all where it was found with X-rays, which hardly see H and put it too near the atom that it is bonded to."], "notes_on_the_results": {"notes": ["DFT reaches this structure both by itself and after a learned potential has taken the relaxation's first steps. No distortion of lower symmetry was looked for, except any that an order of spins or orbitals brings, so the crystal may be unstable against one.", "The strongest bonds, judged by their lengths, form separate C₁₈H₁₄ON₄S groups, and the shortest contact between those is H–O at 1.74 Å. Between atoms other than H it is O–N at 2.76 Å.", "No moments survive from a start with parallel spins.", "The band gap is indirect, from the zone-boundary point k = (0.5, 0, −0.5) to the zone-boundary point k = (0, 0, 0.5). The least direct gap lies at the zone-boundary point k = (0, 0, 0.5). Here k is in the reciprocal axes of the conventional cell.", "In our tests on crystals of molecules, so narrow a gap in r²SCAN+rVV10 was typically 25 to 40% narrower than HSE06's, which may itself be too narrow."]}, "run_times": {"relaxation_and_ground_state": ["The learned potential PET-MAD, first guess at the structure, which DFT may not use (76 atoms): 50 s on 4 vCPUs (AMD EPYC).", "r²SCAN+rVV10 single point, 2 runs (76 atoms, 12 k-points, spin-polarised): 41 s each on 16 vCPUs (Intel Xeon).", "r²SCAN+rVV10 relaxation, 4 runs (76 atoms): from 25 s (12 k-points, 2 steps) to 91 s (12 k-points, 17 steps) on 16 vCPUs (Intel Xeon), summing to 4.0 min.", "r²SCAN+rVV10 single point with band energies, 2 runs (76 atoms, 12 k-points): 32 s (bands at 20 k-points) and 56 s (bands at 45 k-points) on 16 vCPUs (Intel Xeon).", "Together these used 1.9 vCPU-hours."]}}